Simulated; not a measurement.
{"material": "amorphous SiO₂/largely crystalline HfO₂ with an oxide layer of 75% Ti and 25% Bi", "family": "dipole layers between amorphous silica and largely crystalline hafnia", "design": {"dopant": "Ti", "codopant": "Bi", "share": 25}, "added_cations_1e14_per_cm2": {"Bi": 1.81, "Ti": 5.44}, "method": "Learned potentials made this structure. NEP89 quenched the two films, and PET-MAD relaxed them, and then, with every mass set to 25 u, melted the middle of the stack at 5000 K, held it at 3200 K for 4.5 ps, cooled it to 1400 K in 9 ps and then to 100 K, and relaxed it. r²SCAN at 500 eV (PAW, Γ point, dipole correction) then relaxed it for up to 12 steps, towards 0.12 eV/Å. Atoms tagged 0 stayed where the potentials put them, and those tagged 2 moved as one body. The undoped stacks' and crystalline oxides' values were calculated beforehand in the DFT code, with the same PAW files. A threshold shift is the vacuum step of a blank, which is the same stack with a layer of HfO₂, less this stack's.", "check_against_measurements": "This method missed its check: for six elements, differences between mean shifts were 0.32 V off, where 0.25 was allowed and predicting no change gives 0.44. That supports a large change's direction, and not its size. The other quantities are unchecked. No measured shift was compared for Bi. Measured with Ti alone, in other stacks: about +0.25 V for 1 nm of its oxide (Maeng et al., Applied Physics Letters 96, 082905, 2010).", "limits": "There is no silicon channel, gate metal or fixed charge, and the layer was put at the interface by hand. The potentials have no explicit long-range electrostatics. PET-MAD's energies favour large dipoles more than r²SCAN's do, so it probably exaggerates differences between layers. The slab's free faces can set its gap. The melt's height is fixed by an assumed volume for each oxide, which the added thickness mostly repeats.", "note": "This is one small glass. Its step scatters from glass to glass by 0.6 to 1.2 V, depending on the layer, so only the mean of many is a prediction. A state's shares are as the DFT code divides it among the atoms, and another division would give other shares.", "zero_of_the_shifts": "The blank only adds HfO₂ to HfO₂, which should shift nothing, yet its vacuum step lies 0.26 ± 0.05 V from that of the stack with no layer, for an unknown cause. So the zero of these shifts is unsure by about that much, and those from the blank were mostly more negative than the measured ones.", "threshold_shift_of_all_cells_V": {"mean": -0.28, "standard_error": 0.057, "cells": 126, "mean_from_the_stack_with_no_layer": -0.018}, "r2SCAN": {"vacuum_step_hafnia_less_silica_eV": -0.198, "slab_gap_eV": 3.286, "highest_filled_state_shares": {"O": 0.86, "Si": 0.0, "Hf": 0.03, "Ti": 0.04, "Bi": 0.08}, "lowest_empty_state_shares": {"O": 0.19, "Si": 0.0, "Hf": 0.05, "Ti": 0.76, "Bi": 0.0}, "threshold_shift_V": -1.171, "largest_force_left_eV_per_angstrom": 0.102, "dopants": {"Bi": {"effective_coordination_number": 3.69, "oxygen_bond_angstrom": 2.181, "share_of_its_oxygens_on_Si": 0.0, "share_of_its_oxygens_on_Hf": 0.62}, "Ti": {"effective_coordination_number": 4.34, "oxygen_bond_angstrom": 1.873, "share_of_its_oxygens_on_Si": 0.12, "share_of_its_oxygens_on_Hf": 0.64}}, "Si_O_Si_bridges": 44, "oxygens_on_one_Si": 7, "O_O_bonds": 0}, "structure_from_the_learned_potentials": {"cell_angstrom": [10.5, 10.5, 29.0], "elements": "O O Si O O O O Si Si O O Si O O O Si O O Si Si Si O O Si O O O Si O O Si Si O O O O O Si Si O O O Si Si O O Si O O Si O O O O O O O O O Si O Si Si O O O O Si Si O O Si Hf O O O Hf Hf O O O Hf O Hf O Hf Hf O O Hf Hf O O O O Hf O O O O Hf Hf O Hf Hf O O O O O O O O O Hf Hf Hf Hf O O O O O Hf O O Hf O O O O Hf O O O Hf Hf O O O Hf O O O O Ti O Ti O Ti O Ti Ti O Ti O O O O Bi O O O O Bi O O", "tags": "10001011101011000110110111110011001110110101000100010101111001010000100011221212111121222222212221121212211211221112122212211111111212221122122111111111111111111111111", "positions_angstrom": [[8.272, 3.597, 12.229], [0.514, 7.755, 7.976], [7.578, 5.099, 6.014], [5.448, 2.96, 7.368], [1.994, 1.762, 12.359], [6.96, 9.418, 5.797], [5.658, 7.329, 12.216], [8.88, 4.369, 13.545], [2.808, 0.432, 9.483], [1.35, 4.02, 5.43], [0.446, 8.076, 14.105], [0.034, 3.964, 6.414], [1.383, 0.978, 9.987], [6.056, 3.097, 16.9], [3.249, 5.728, 5.66], [6.077, 6.374, 8.268], [7.47, 6.648, 5.44], [10.033, 5.905, 9.84], [0.826, 1.02, 11.518], [3.808, 7.034, 6.424], [8.456, 2.194, 11.554], [7.573, 4.804, 14.382], [5.039, 7.69, 5.595], [7.674, 10.004, 12.114], [3.357, 5.176, 11.45], [0.635, 10.074, 12.219], [7.711, 2.027, 10.101], [6.44, 6.249, 11.378], [6.71, 7.757, 7.701], [0.316, 5.029, 7.606], [7.891, 0.628, 9.262], [3.526, 1.291, 12.187], [4.504, 6.445, 7.798], [2.979, 3.756, 7.501], [10.033, 1.923, 11.402], [3.627, 0.152, 10.912], [9.86, 5.425, 12.706], [4.164, 3.02, 8.325], [9.606, 6.315, 11.373], [8.795, 9.085, 12.81], [4.05, 3.232, 5.177], [2.051, 6.116, 9.318], [5.555, 2.891, 5.762], [10.392, 8.716, 12.76], [9.461, 0.794, 8.608], [3.743, 1.508, 8.734], [9.966, 0.881, 7.079], [7.786, 9.974, 10.447], [0.534, 10.145, 6.766], [2.902, 4.169, 5.91], [2.411, 9.718, 8.505], [5.95, 6.374, 9.836], [6.595, 4.036, 5.25], [7.918, 1.051, 12.555], [0.008, 2.388, 6.802], [6.221, 9.795, 12.794], [5.929, 4.744, 11.753], [1.946, 6.197, 16.263], [8.01, 6.526, 11.354], [0.559, 6.25, 8.617], [9.084, 4.483, 5.848], [4.58, 4.065, 11.225], [1.488, 8.949, 7.42], [4.561, 3.872, 9.622], [8.576, 0.774, 6.268], [6.12, 1.372, 5.587], [6.996, 5.216, 7.55], [7.029, 0.372, 6.523], [2.896, 6.433, 10.607], [2.605, 8.134, 6.534], [6.599, 0.377, 8.147], [6.583, 7.89, 6.077], [1.755, 2.209, 18.315], [2.996, 2.134, 20.11], [6.515, 5.685, 23.815], [1.596, 0.437, 22.009], [4.283, 3.93, 19.731], [2.707, 9.184, 22.29], [7.406, 0.221, 15.362], [9.372, 3.936, 21.81], [9.756, 5.891, 16.095], [1.812, 5.732, 18.286], [5.588, 9.225, 20.149], [9.549, 3.992, 19.648], [4.072, 2.187, 23.779], [1.736, 9.139, 18.511], [0.12, 0.434, 23.396], [4.126, 0.438, 21.815], [9.321, 2.187, 23.77], [2.71, 2.187, 22.299], [7.956, 5.684, 22.287], [9.319, 5.69, 23.766], [6.516, 9.18, 23.815], [2.049, 1.776, 16.313], [1.263, 2.185, 23.823], [5.371, 0.432, 23.4], [4.123, 3.934, 21.815], [0.244, 9.156, 19.968], [0.26, 2.311, 19.78], [6.842, 3.933, 22.008], [4.439, 7.461, 19.726], [5.37, 7.432, 23.393], [3.082, 7.429, 18.292], [5.37, 3.933, 23.4], [7.958, 2.184, 22.292], [0.481, 3.911, 17.73], [3.009, 5.693, 20.166], [1.593, 3.935, 22.009], [3.201, 0.386, 18.156], [3.037, 9.216, 20.145], [9.37, 7.434, 21.804], [6.843, 0.434, 22.005], [0.288, 5.617, 19.732], [0.55, 7.47, 18.083], [7.122, 1.985, 18.085], [0.118, 3.935, 23.398], [4.377, 8.812, 12.5], [2.706, 5.687, 22.293], [1.262, 5.688, 23.817], [9.374, 0.439, 21.808], [5.818, 7.784, 18.212], [4.121, 7.432, 21.809], [6.515, 2.181, 23.819], [4.525, 0.483, 19.718], [8.226, 2.186, 19.958], [8.374, 4.423, 18.012], [9.682, 0.457, 19.674], [5.53, 2.344, 19.581], [6.225, 5.662, 16.502], [8.826, 2.34, 16.888], [1.981, 9.248, 16.421], [0.118, 7.434, 23.39], [8.214, 9.261, 20.211], [1.589, 7.435, 21.998], [4.073, 9.183, 23.765], [7.956, 9.184, 22.285], [7.032, 6.003, 18.216], [4.718, 0.13, 15.773], [6.84, 7.434, 21.998], [1.264, 9.182, 23.815], [9.654, 7.409, 19.697], [9.322, 9.186, 23.76], [4.071, 5.688, 23.77], [0.628, 0.413, 18.21], [5.889, 2.417, 14.352], [0.249, 7.453, 15.913], [8.43, 0.106, 18.07], [2.997, 0.258, 16.256], [4.369, 2.626, 11.883], [9.611, 4.07, 16.424], [9.804, 3.559, 14.616], [5.908, 0.683, 14.486], [6.97, 9.187, 18.772], [8.239, 7.63, 18.313], [6.008, 4.157, 15.303], [4.038, 0.336, 13.347], [8.243, 5.712, 20.189], [3.191, 7.889, 11.021], [3.609, 8.026, 14.004], [3.997, 6.755, 15.698], [3.001, 3.966, 18.199], [0.028, 7.641, 11.538], [4.472, 4.911, 14.739], [5.499, 5.557, 19.501], [9.396, 0.324, 15.99], [9.578, 8.694, 16.28], [6.005, 0.255, 18.265]]}, "structure_after_r2SCAN": {"cell_angstrom": [10.5, 10.5, 29.0], "elements": "O O Si O O O O Si Si O O Si O O O Si O O Si Si Si O O Si O O O Si O O Si Si O O O O O Si Si O O O Si Si O O Si O O Si O O O O O O O O O Si O Si Si O O O O Si Si O O Si Hf O O O Hf Hf O O O Hf O Hf O Hf Hf O O Hf Hf O O O O Hf O O O O Hf Hf O Hf Hf O O O O O O O O O Hf Hf Hf Hf O O O O O Hf O O Hf O O O O Hf O O O Hf Hf O O O Hf O O O O Ti O Ti O Ti O Ti Ti O Ti O O O O Bi O O O O Bi O O", "tags": "10001011101011000110110111110011001110110101000100010101111001010000100011221212111121222222212221121212211211221112122212211111111212221122122111111111111111111111111", "positions_angstrom": [[8.284, 3.753, 12.183], [0.514, 7.755, 7.976], [7.578, 5.099, 6.014], [5.448, 2.96, 7.368], [1.921, 1.911, 12.267], [6.96, 9.418, 5.797], [5.72, 7.55, 12.144], [8.968, 4.58, 13.432], [2.785, 0.454, 9.465], [1.35, 4.02, 5.43], [0.545, 8.328, 13.867], [0.034, 3.964, 6.414], [1.382, 1.104, 9.863], [5.985, 3.637, 16.846], [3.249, 5.728, 5.66], [6.077, 6.374, 8.268], [7.47, 6.648, 5.44], [9.995, 5.95, 9.787], [0.758, 1.25, 11.355], [3.808, 7.034, 6.424], [8.504, 2.388, 11.434], [7.726, 5.08, 14.311], [5.039, 7.69, 5.595], [7.684, 10.166, 12.074], [3.351, 5.241, 11.404], [0.391, 10.333, 12.015], [7.689, 2.124, 10.025], [6.419, 6.368, 11.371], [6.71, 7.757, 7.701], [0.316, 5.029, 7.606], [7.884, 0.69, 9.245], [3.447, 1.417, 12.19], [4.504, 6.445, 7.798], [2.979, 3.756, 7.501], [10.081, 2.289, 11.134], [3.549, 0.223, 10.939], [9.938, 5.608, 12.569], [4.164, 3.02, 8.325], [9.583, 6.483, 11.271], [8.7, 9.146, 12.785], [4.05, 3.232, 5.177], [2.045, 6.147, 9.311], [5.555, 2.891, 5.762], [10.31, 8.918, 12.598], [9.461, 0.794, 8.608], [3.743, 1.508, 8.734], [9.966, 0.881, 7.079], [7.773, 10.054, 10.417], [0.534, 10.145, 6.766], [2.902, 4.169, 5.91], [2.411, 9.718, 8.505], [5.908, 6.403, 9.828], [6.595, 4.036, 5.25], [8.146, 1.18, 12.439], [0.008, 2.388, 6.802], [6.185, 10.127, 12.672], [5.897, 4.871, 11.777], [1.986, 6.683, 16.087], [7.988, 6.606, 11.282], [0.559, 6.25, 8.617], [9.084, 4.483, 5.848], [4.584, 4.145, 11.216], [1.488, 8.949, 7.42], [4.582, 3.883, 9.614], [8.576, 0.774, 6.268], [6.12, 1.372, 5.587], [6.996, 5.216, 7.55], [7.029, 0.372, 6.523], [2.918, 6.508, 10.57], [2.605, 8.134, 6.534], [6.599, 0.377, 8.147], [6.583, 7.89, 6.077], [1.878, 2.775, 18.081], [3.112, 2.725, 19.877], [6.647, 6.291, 23.59], [1.728, 1.043, 21.784], [4.401, 4.504, 19.504], [2.839, 9.79, 22.066], [7.541, 0.539, 15.136], [9.504, 4.541, 21.586], [9.757, 6.375, 15.912], [1.896, 6.299, 18.124], [5.707, 9.792, 19.939], [9.664, 4.561, 19.444], [4.204, 2.793, 23.555], [1.85, 9.722, 18.264], [0.252, 1.039, 23.172], [4.258, 1.043, 21.59], [9.453, 2.792, 23.546], [2.842, 2.792, 22.075], [8.089, 6.29, 22.063], [9.452, 6.295, 23.542], [6.648, 9.786, 23.591], [2.205, 2.366, 16.085], [1.396, 2.791, 23.599], [5.503, 1.037, 23.176], [4.255, 4.54, 21.591], [0.374, 9.747, 19.728], [0.384, 2.882, 19.565], [6.974, 4.538, 21.784], [4.545, 8.04, 19.497], [5.502, 8.038, 23.169], [3.168, 7.995, 18.074], [5.502, 4.539, 23.176], [8.09, 2.79, 22.068], [0.512, 4.437, 17.53], [3.127, 6.284, 19.945], [1.725, 4.541, 21.785], [3.284, 0.975, 17.935], [3.162, 9.812, 19.902], [9.502, 8.039, 21.579], [6.975, 1.039, 21.781], [0.388, 6.197, 19.526], [0.637, 8.043, 17.853], [7.206, 2.569, 17.953], [0.25, 4.54, 23.174], [4.402, 9.014, 12.379], [2.839, 6.292, 22.069], [1.394, 6.293, 23.593], [9.506, 1.044, 21.584], [5.914, 8.359, 17.98], [4.253, 8.038, 21.585], [6.647, 2.787, 23.595], [4.615, 1.059, 19.506], [8.353, 2.764, 19.76], [8.411, 4.91, 17.852], [9.812, 1.037, 19.463], [5.647, 2.916, 19.455], [6.371, 6.167, 16.267], [8.77, 2.87, 16.612], [2.113, 9.848, 16.192], [0.25, 8.04, 23.166], [8.344, 9.84, 19.985], [1.721, 8.041, 21.774], [4.205, 9.788, 23.541], [8.089, 9.789, 22.061], [7.15, 6.579, 17.984], [4.904, 0.625, 15.741], [6.973, 8.04, 21.774], [1.396, 9.787, 23.591], [9.75, 8.007, 19.471], [9.454, 9.791, 23.536], [4.203, 6.293, 23.546], [0.708, 0.998, 17.953], [6.041, 2.785, 14.258], [0.299, 7.871, 15.714], [8.539, 0.679, 17.864], [3.13, 0.832, 16.003], [4.347, 2.711, 11.881], [9.638, 4.544, 16.233], [9.971, 3.872, 14.492], [6.013, 1.041, 14.382], [7.065, 9.759, 18.566], [8.344, 8.218, 18.078], [6.078, 4.542, 15.212], [3.935, 0.513, 13.393], [8.36, 6.325, 19.95], [3.239, 7.971, 10.933], [3.628, 8.234, 13.863], [4.078, 7.1, 15.593], [3.08, 4.555, 17.989], [-0.079, 7.868, 11.347], [4.526, 5.248, 14.637], [5.601, 6.132, 19.243], [9.5, 0.828, 15.824], [9.695, 9.198, 15.99], [6.111, 0.847, 18.095]]}, "run_times": ["melt and quench of 2 cells with the learned potential PET-MAD, 64 runs (167 atoms): 2,158 to 6,281 s each on 4 vCPUs (AMD EPYC, Intel Xeon).", "r²SCAN relaxation, 128 runs (167 atoms): 103 to 1,185 s each on 16 vCPUs (AMD EPYC, Intel Xeon).", "HSE06 single point, 4 runs (167 atoms): 488 to 725 s each on 16 vCPUs (AMD EPYC, Intel Xeon)."]}